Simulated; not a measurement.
{"formula": "KBaHI2", "space_group": "P4/nmm", "property": "orbital make-up of the electronic states", "method": {"name": "r²SCAN+rVV10, with Löwdin's projections of the states", "program": "our DFT code", "known_error": "In our tests on 61 crystals, our DFT code and VASP agreed within 0.05 eV on a centre and 1 point on a share nine times in ten, but another choice of orbitals often changes a share by 10 to 60% of itself, and typically moves a centre by 0.1 eV, or by 0.3 for an early metal's d and 0.7 for a metal's p."}, "notes": ["Our DFT code projects the states on free atoms' orbitals, made orthogonal by Löwdin's method, and our own script averages over energy, so counts and shares are approximate.", "A shell's centre is the mean energy of the middle 80% of its filled states, over all its element's atoms, and its marks are the means around their 10% and 90% points. Its count includes its share of the bonds, so a formally empty shell has one too.", "Energies are from the valence-band top, and states are counted down to −12 eV, or −17 for K 3p, Ba 5p and I 5p. A shell may have gaps between its marks, so its centre is a mean and needn't be a level. Weight in a distant band can pull a mark far out, and the centre too.", "The shares of the highest filled and the lowest empty state are means over any states that are degenerate with them. Those within 0.3 eV can differ, since a flatter band nearby can outweigh that state.", "The rest of the states lies in shells that aren't named, such as most elements' outer s, or in no orbital, as between the atoms. Most metals' empty p shells aren't projected on, so their neighbours' counts and shares take in part of that weight.", "The empty d shell of Ba is projected on for the shares, and not for the counts.", "The d shell of Ba is wide enough to take in part of the neighbours' states, so its weight in the filled states can be too high.", "These states are calculated without spin–orbit coupling, which would split Ba 5p and I 5p.", "The remaining notes are on the crystal's structure and ground state.", "The gap in r²SCAN+rVV10 is typically 20 to 30% too narrow, by our tests."], "structure": {"origin_choice": 2, "cell": {"a": 4.796, "c": 14.807}, "sites": [["K", "2c", 0.25, 0.25, 0.397], ["Ba", "2c", 0.25, 0.25, 0.9122], ["H", "2a", 0.75, 0.25, 0], ["I", "2c", 0.25, 0.25, 0.1688], ["I", "2c", 0.25, 0.25, 0.634]], "relaxed_in": "r²SCAN+rVV10", "starting_structure": "a calculated one from the Alexandria database"}, "values": {"filled_shells": {"K 3p": {"electrons_per_atom": 6.0, "centre_eV": -13.06, "lower_mark_eV": -13.2, "upper_mark_eV": -12.9}, "Ba 5p": {"electrons_per_atom": 6.0, "centre_eV": -12.04, "lower_mark_eV": -12.5, "upper_mark_eV": -11.5}, "H 1s": {"electrons_per_atom": 1.6, "centre_eV": -0.87, "lower_mark_eV": -2.3, "upper_mark_eV": -0.2}, "I 5p": {"electrons_per_atom": 5.7, "centre_eV": -1.6, "lower_mark_eV": -2.4, "upper_mark_eV": -1.0}}, "shares_within_0.3_eV_of_the_valence_band_top_percent": {"I 5p": 45, "H 1s": 41, "Ba 5d": 6, "the rest": 7}, "shares_within_0.3_eV_of_the_conduction_band_bottom_percent": {"Ba 5d": 88, "I 5p": 1, "the rest": 11}, "shares_of_the_highest_filled_state_percent": {"I 5p": 53, "H 1s": 36, "Ba 5d": 1, "the rest": 10}, "shares_of_the_lowest_empty_state_percent": {"Ba 5d": 88, "the rest": 12}}, "ground_state": {"method": "r²SCAN+rVV10", "program": "our DFT code", "energy_above_hull_meV_per_atom": 27, "magnetic_order": "none"}, "notes_on_the_results": {"notes": ["The highest energy at which K 3p holds most of the states is −12.97 eV, and the next band begins 0.25 eV above that. The highest energy at which Ba 5p holds most of the states is −11.77 eV, with no empty range between that and the next filled states."]}, "run_times": {"this_property": ["Our DFT code, r²SCAN+rVV10 single point with density of states, 2 runs (10 atoms, 108 k-points, 576-point k-mesh for the density of states): 22 to 33 s each on 16 vCPUs (Intel Xeon).", "Of these, the runs added for the analysis of the shells (methods run: r²SCAN+rVV10) used 5.9 vCPU-minutes.", "Of these, the runs added for the analysis of the band edges (methods run: r²SCAN+rVV10) used 8.8 vCPU-minutes.", "A calculation may also rest on runs that weren't added for it."]}}